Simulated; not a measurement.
{"formula": "La3LuSe6", "space_group": "Pnnm", "property": "the gap and the moments in a hybrid functional", "method": {"name": "a hybrid functional, starting from the crystal as relaxed in r²SCAN+rVV10", "program": "dft", "settings": {"hybrid": "PBE0"}, "run_in": "PBE0", "as_run": ["The DFT code calculated the crystal as relaxed in r²SCAN+rVV10, with no atom moved, in PBE0, which has 25% exact exchange at every range, with the rest of exchange and correlation from PBE."], "in_general": "Bands and any moments are made self-consistent in the hybrid from the ground state's magnetic order, with atoms held and without spin–orbit coupling. The less a crystal screens, the more exact exchange it needs. In our tests against 125 nonmagnetic solids' measured gaps, HSE06 was mostly nearer where PBE0 gave under 5 eV, which averaged 0.5 too wide. PBE0 was nearer above. Beyond 6.5 eV both fell short. The DFT code gives the levels and the moments, and our own scripts find the band edges among them."}, "notes": ["The DFT code calculated the crystal as relaxed in r²SCAN+rVV10, with no atom moved, in PBE0, which has 25% exact exchange at every range, with the rest of exchange and correlation from PBE."], "values": {"band_gap_by_PBE0_in_eV": 1.66}, "structure": {"cell": {"a": 14.684, "b": 17.66, "c": 4.166}, "sites": [["La", "4g", 0.2483, 0.1003, 0], ["La", "4g", 0.3191, 0.8492, 0], ["La", "4g", 0.4512, 0.2817, 0], ["Lu", "2a", 0, 0, 0], ["Lu", "2c", 0, 0.5, 0], ["Se", "4g", 0.1039, 0.2458, 0], ["Se", "4g", 0.1248, 0.89, 0], ["Se", "4g", 0.1865, 0.71, 0], ["Se", "4g", 0.187, 0.4772, 0], ["Se", "4g", 0.4091, 0.5774, 0], ["Se", "4g", 0.4767, 0.1046, 0]], "relaxed_in": "r²SCAN+rVV10", "starting_structure": "a measured one from the Crystallography Open Database"}, "notes_on_the_results": {"notes": ["Band gap (PBE0): 1.66 eV, direct, at Γ. r²SCAN+rVV10's own gap is 0.68 eV, and direct."]}, "run_times": {"this_calculation": ["PBE0 single point (40 atoms, 6 k-points): 35 s on 32 vCPUs (AMD EPYC).", "PBE0 single point with band energies (40 atoms, 6 k-points, bands at 3 k-points): 71 s on 32 vCPUs (AMD EPYC).", "Together these used 57 vCPU-minutes."]}}